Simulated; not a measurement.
{"material": "amorphous Al₄₁Si₃₂Ba₂₇ oxynitride with 19% N", "family": "silicate glasses and oxynitrides", "design": {"base": "Al", "second": "Ba", "second_percent": 27, "third": "Si", "third_percent": 32, "fourth": null, "fourth_percent": 0, "nitrogen": 19}, "nominal_atomic_percent": {"Al": 17.14, "Ba": 11.28, "N": 11.06, "O": 47.15, "Si": 13.37}, "method": "One cell of this glass, which learned potentials quenched from the melt and DFT then relaxed. One cell's values scatter about the glass's. Springs kept the hot anions from pairing. So fast a quench leaves more disorder than a real glass has, and the composition may really crystallise or unmix. VASP then calculated the cells in r²SCAN+rVV10 at one k-point, without spin. A learned potential proposes how the ions follow a strain or a field, and directions in which it slides are pinned. That can leave one cell's modulus a fifth too high. The moduli are Voigt's averages, an upper bound. Neighbours are counted within 1.32 times the cation's usual distance to its three nearest anions, and their means are over the cations. The mean bond length averages each kind of bond's median. The formation energy is from the elements' crystals and molecules, with no correction. The electrons' responses are plain r²SCAN's. The spectrum is of independent electrons on a finer mesh, with the empty bands raised by HSE06's shift. Tauc's line is fitted where α is 30,000 to 200,000 per cm, and no gap is given where it ends well below the cells' lowest transitions. The index is at 633 nm, from ε∞ in a finite field, with that spectrum's dispersion.", "check_against_measurements": {"summary": "Against measurements on dense films and bulk glasses of oxides and oxynitrides, this method's mean error, and its root-mean-square error in a change, were: density 1% low and 5% (45 cases); Young's modulus 18% low and 21% (29 cases); index 1% high and 3% (34 cases); dielectric constant κ 3% low and 37% (76 cases); Tauc gap 13% low and 23% (31 cases, and 1 with no value). Over amorphous materials of all sorts, they were 1% high and 2% for 50 bond lengths, and 1% high and 13% for 53 coordination numbers. No formation energy or thermal conductivity was compared.", "properties": {"density": {"bar": "met", "least_change_taken_as_resolved": "12%"}, "Young's modulus": {"bar": "missed, with an error in a change of 21% (23% among films), against a bar of 11% and 64% for predicting no change", "least_change_taken_as_resolved": "26%"}, "refractive index": {"bar": "missed, with an error in a change of 4.1% among films, against a bar of 3.5% and 19% for predicting no change", "least_change_taken_as_resolved": "7%"}, "dielectric constant κ": {"bar": "missed, with an error in a change of 37% (45% among films), against a bar of 15% and 90% for predicting no change", "least_change_taken_as_resolved": "57%"}, "Tauc gap": {"bar": "missed, with an error in a change of 23%, against a bar of 9% and 39% for predicting no change", "least_change_taken_as_resolved": "26%"}, "mean bond length": {"bar": "missed, with an error in a change of 2.7% among films, against a bar of 2% and 22% for predicting no change", "least_change_taken_as_resolved": "4%"}, "mean coordination number": {"bar": "missed, with an error in a change of 13% (15% among films), against a bar of 10% and 69% for predicting no change", "least_change_taken_as_resolved": "17%"}}}, "atoms_in_the_cell": {"Al": 17, "Ba": 11, "N": 11, "O": 48, "Si": 14}, "density_g_per_cm3": 3.549, "youngs_modulus_gpa": 71.528, "mean_coordination": 4.714, "mean_bond_length_angstrom": 2.126, "formation_energy_ev_per_atom": -2.812, "static_dielectric_constant": 10.532, "refractive_index": 1.699, "tauc_gap_ev": 4.565, "bulk_modulus_gpa": 54.14, "shear_modulus_gpa": 27.945, "electronic_dielectric_constant": 2.823, "hse06_gap_between_levels_at_gamma_ev": 3.738, "failures": [], "structure_from_the_learned_potential": {"cubic_cell_side_angstrom": 11.559, "positions_angstrom": {"Al": [[2.017, 8.911, 0.117], [4.085, 6.839, 9.918], [10.656, 8.944, 1.457], [5.867, 3.057, 2.75], [6.517, 10.041, 5.135], [4.127, 9.395, 3.458], [4.621, 3.693, 11.415], [10.631, 1.998, 3.991], [4.411, 4.374, 5.135], [6.495, 1.434, 0.496], [8.993, 0.118, 0.813], [5.145, 7.454, 5.125], [6.696, 0.341, 7.886], [2.809, 4.867, 7.603], [4.923, 1.104, 9.949], [7.067, 3.053, 9.316], [6.511, 5.958, 10.281]], "Ba": [[10.708, 10.269, 6.605], [7.17, 9.512, 10.158], [0.312, 7.242, 9.351], [8.202, 7.377, 3.376], [0.943, 1.916, 1.132], [3.414, 5.904, 1.836], [3.604, 10.5, 7.445], [2.815, 0.816, 4.418], [10.653, 3.867, 9.039], [7.615, 6.13, 6.93], [7.48, 1.929, 5.233]], "N": [[7.314, 10.691, 3.543], [5.564, 11.21, 9.098], [9.863, 11.489, 10.77], [6.368, 2.267, 7.787], [9.649, 10.456, 1.975], [5.999, 2.58, 10.729], [4.859, 10.356, 2.042], [3.744, 2.131, 8.941], [1.982, 5.94, 6.401], [2.828, 3.403, 11.301], [0.155, 9.202, 11.505]], "O": [[9.71, 7.375, 1.191], [9.05, 4.662, 1.02], [10.649, 1.075, 8.406], [8.324, 11.475, 8.511], [9.987, 3.074, 5.263], [6.983, 11.178, 6.336], [6.052, 1.312, 2.283], [0.705, 1.695, 3.711], [1.829, 4.108, 8.775], [1.132, 1.895, 9.717], [4.768, 0.635, 0.105], [7.572, 3.467, 2.848], [5.735, 7.391, 9.544], [2.244, 8.206, 1.711], [3.976, 7.963, 6.328], [8.677, 2.277, 9.613], [8.339, 1.895, 0.881], [4.335, 1.219, 6.405], [4.856, 5.419, 10.797], [3.04, 10.28, 11.461], [0.127, 4.957, 4.689], [2.741, 7.571, 10.736], [7.64, 6.566, 11.45], [5.457, 5.742, 5.353], [1.345, 0.446, 7.246], [10.214, 5.122, 7.006], [11.512, 8.62, 2.951], [9.62, 0.523, 4.272], [7.18, 11.265, 0.784], [9.379, 9.463, 4.626], [5.199, 3.08, 4.323], [2.852, 4.627, 4.286], [0.708, 10.904, 9.54], [4.073, 3.846, 6.868], [2.376, 9.501, 3.902], [10.15, 2.742, 2.443], [10.114, 5.879, 10.528], [1.676, 8.484, 7.503], [9.02, 5.54, 4.783], [4.791, 10.186, 4.872], [6.693, 8.272, 5.448], [1.704, 6.884, 3.838], [2.776, 0.52, 1.86], [5.057, 3.934, 1.543], [3.346, 6.416, 8.362], [7.252, 4.806, 9.195], [4.675, 7.714, 3.459], [10.256, 9.277, 9.154]], "Si": [[2.685, 7.35, 7.037], [2.476, 2.918, 9.758], [10.986, 10.176, 10.303], [3.782, 11.207, 0.986], [9.184, 6.134, 0.241], [4.648, 2.322, 7.495], [1.502, 8.368, 3.15], [6.313, 11.16, 2.29], [10.232, 4.697, 5.437], [9.329, 0.804, 9.377], [1.61, 5.577, 4.807], [0.702, 0.71, 8.661], [9.078, 10.662, 3.585], [8.78, 3.256, 1.798]]}}, "structure_relaxed_by_dft": {"cubic_cell_side_angstrom": 11.54, "positions_angstrom": {"Al": [[2.013, 8.937, 0.113], [4.079, 6.841, 9.884], [10.641, 8.94, 1.459], [5.834, 3.043, 2.752], [6.526, 10.03, 5.144], [4.129, 9.404, 3.474], [4.583, 3.679, 11.394], [10.613, 1.995, 4.013], [4.392, 4.364, 5.127], [6.487, 1.45, 0.497], [8.985, 0.138, 0.81], [5.145, 7.446, 5.151], [6.693, 0.335, 7.88], [2.787, 4.833, 7.59], [4.925, 1.086, 9.941], [7.064, 3.056, 9.304], [6.492, 5.948, 10.269]], "Ba": [[10.669, 10.205, 6.622], [7.223, 9.473, 10.142], [0.336, 7.222, 9.365], [8.175, 7.375, 3.357], [0.912, 1.858, 1.14], [3.502, 5.979, 1.851], [3.597, 10.463, 7.45], [2.815, 0.85, 4.449], [10.654, 3.846, 9.002], [7.627, 6.126, 6.935], [7.474, 1.935, 5.226]], "N": [[7.308, 10.645, 3.531], [5.57, 11.172, 9.093], [9.876, 11.5, 10.75], [6.372, 2.265, 7.778], [9.649, 10.458, 1.972], [5.98, 2.587, 10.706], [4.853, 10.329, 2.029], [3.741, 2.084, 8.911], [1.977, 5.9, 6.37], [2.795, 3.366, 11.271], [0.16, 9.224, 11.491]], "O": [[9.702, 7.378, 1.177], [9.037, 4.675, 1.029], [10.624, 1.093, 8.357], [8.318, 11.451, 8.511], [9.987, 3.069, 5.294], [7.022, 11.163, 6.33], [6.058, 1.303, 2.295], [0.703, 1.695, 3.707], [1.804, 4.034, 8.732], [1.146, 1.802, 9.702], [4.773, 0.655, 0.123], [7.533, 3.478, 2.833], [5.734, 7.375, 9.497], [2.245, 8.223, 1.699], [3.946, 7.944, 6.326], [8.673, 2.287, 9.595], [8.333, 1.91, 0.876], [4.388, 1.174, 6.395], [4.831, 5.418, 10.78], [2.984, 10.343, 11.447], [0.115, 4.961, 4.631], [2.763, 7.625, 10.698], [7.613, 6.574, 11.441], [5.443, 5.731, 5.356], [1.352, 0.456, 7.177], [10.227, 5.162, 6.99], [11.492, 8.6, 2.948], [9.599, 0.525, 4.275], [7.18, 11.257, 0.778], [9.363, 9.434, 4.623], [5.188, 3.065, 4.333], [2.85, 4.609, 4.243], [0.626, 10.794, 9.379], [4.05, 3.814, 6.847], [2.382, 9.5, 3.904], [10.119, 2.751, 2.477], [10.084, 5.865, 10.492], [1.612, 8.453, 7.455], [8.981, 5.521, 4.778], [4.801, 10.186, 4.882], [6.69, 8.263, 5.486], [1.733, 6.885, 3.824], [2.801, 0.559, 1.904], [5.017, 3.907, 1.543], [3.292, 6.397, 8.357], [7.248, 4.807, 9.186], [4.704, 7.729, 3.477], [10.113, 9.193, 9.214]], "Si": [[2.642, 7.32, 7.009], [2.467, 2.86, 9.729], [10.926, 10.137, 10.279], [3.779, 11.219, 1.002], [9.167, 6.136, 0.233], [4.657, 2.301, 7.478], [1.506, 8.369, 3.144], [6.31, 11.135, 2.285], [10.22, 4.702, 5.423], [9.322, 0.815, 9.358], [1.608, 5.561, 4.77], [0.688, 0.681, 8.595], [9.071, 10.641, 3.581], [8.763, 3.269, 1.806]]}}, "run_times": ["melt and quench on the learned potential PET-MAD-S 1.6 (with VASP's single points, to correct its pressure), 6 runs (98 to 101 atoms): 6,300 to 8,444 s each on 4 vCPUs (AMD EPYC).", "r²SCAN+rVV10 relaxation in VASP, 6 runs (98 to 101 atoms): 284 to 721 s each on 16 vCPUs (AMD EPYC).", "r²SCAN response to a field in VASP, 4 runs (98 to 101 atoms): 790 to 1,845 s each on 16 vCPUs (AMD EPYC, Intel Xeon).", "r²SCAN+rVV10 force constants in VASP, 4 runs (98 to 101 atoms): 388 to 738 s each on 16 vCPUs (AMD EPYC, Intel Xeon).", "r²SCAN+rVV10 elastic constants in VASP, 6 runs (98 to 101 atoms): 591 to 1,040 s each on 16 vCPUs (AMD EPYC).", "HSE06 levels in VASP, 4 runs (98 to 101 atoms): 102 to 231 s each on 16 vCPUs (AMD EPYC, Intel Xeon).", "r²SCAN optical spectrum in VASP, 4 runs (98 to 101 atoms): 421 to 1,088 s each on 16 vCPUs (AMD EPYC, Intel Xeon)."]}